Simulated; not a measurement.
{"formula": "Ba5Mg4In4", "space_group": "I4/m", "property": "magnetic moments under pressure", "method": {"name": "r²SCAN, from cells of slightly less and more volume with the shape and atoms relaxed, at 0 K", "program": "dft", "known_error": "In our tests of r²SCAN on three strongly magnetic metals, the net moment's fall with pressure was within 12% of the measured one in two of them, but three times too small in YFe₂, and in 29 crystals whose d ln m/d ln V was 1 or more, another meta-GGA found no magnetic order in half, and typically differed by a factor of two in the rest."}, "caution": "Some of these results are doubtful; see the notes after them.", "structure": {"cell": {"a": 13.454, "c": 5.098}, "sites": [["Ba", "2a", 0, 0, 0], ["Ba", "8h", 0.2926, 0.3595, 0], ["Mg", "8h", 0.1023, 0.5617, 0], ["In", "8h", 0.0444, 0.2724, 0]], "relaxed_in": "r²SCAN", "starting_structure": "a calculated one from the Alexandria database"}, "values": {"log_moment_slope_with_log_volume": 3.98, "hydrostatic_bulk_modulus_GPa": 24.3}, "ground_state": {"method": "r²SCAN", "program": "dft", "energy_above_hull_meV_per_atom": 50, "magnetic_order": "ferromagnetic", "kind_of_order_is_decided_in_this_method": false}, "notes_on_the_results": {"notes": ["With 2% less and more volume (steps of 0.02 in ln V), and the shape and atoms relaxed, in the same magnetic order, the pressure changes by +0.51 and −0.47 GPa, which is a bulk modulus of 24.3 GPa. Each 1% of volume changes a by 0.39% and c by 0.21%.", "The integral of the spin density's size, which is 0.16 μB per atom, changes by −8.47% when squeezed and by +7.45% when stretched, so d ln m/d ln V is 3.98. The net moment changes by −0.089 and +0.074 μB per formula unit.", "In this method a strain lowers the structure's energy, so it is mechanically unstable, and these results are for it with its symmetry kept.", "The remaining notes are on the crystal's structure and ground state.", "The magnetic order is undecided, since the lowest states are too close to rank with confidence. DFT often gives a metal weak moments that the real one lacks, so this one's may not be real."]}, "run_times": {"this_property": ["r²SCAN relaxation in a fixed cell, 7 runs (13 atoms, 192 k-points, spin-polarised): from 35 s (1 step) to 58 s (3 steps) on 16 vCPUs (AMD EPYC), summing to 5.6 min."]}}